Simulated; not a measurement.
{"formula": "MgIn8Ga2", "space_group": "Cmmm", "property": "relaxed structure and formation energy", "method": {"name": "r²SCAN", "program": "dft", "known_error": "On alloys and other crystals with few anions or none in our tests, it missed measured formation enthalpies by 0.05 eV per atom and volumes by 1.5% on average. Its competing phases and elements may have used any of our builds. Put on one zero, their energies agreed within 0.13 meV per atom in nine of ten, but about one magnetic run in fifty ended in another state."}, "notes": ["A learned potential took the relaxation's first steps, and DFT finished it. No distortion of lower symmetry was looked for, except any that an order of spins or orbitals brings, so the crystal may be unstable against one.", "The hull is built from a list of measured and predicted phases of these elements, in the same method. Most of those were relaxed by a learned potential and then loosely by DFT, which in a few left the potential's cell as it was.", "A label such as In1 counts that element's sites, in the structure's order.", "The formation energy is relative to hcp Mg, tetragonal In and α-Ga.", "Our list of phases has no other structure of this formula, so none was compared."], "values": {"formation_energy_eV_per_atom": 0.033, "energy_above_hull_meV_per_atom": 89, "cohesive_energy_eV_per_atom": 2.38, "band_gap_eV": 0.0, "states_at_fermi_level_per_eV_per_atom": null, "unenhanced_sommerfeld_coefficient_mJ_per_K2_per_mol_of_atoms": null, "density_g_per_cm3": 6.58, "volume_Å3_per_atom": 24.82, "magnetic_order": "none", "dimensions_of_bonding": 3, "is_polar": false, "nearest_neighbours_Å": {"In–Ga": 2.88, "Mg–In": 3.14}, "neighbours": {"Mg": "12 In (2 at 3.14, 2 at 3.26 and 8 at 3.34 Å) [cuboctahedron]", "In1": "4 Ga at 3.08 Å, 1 Mg at 3.14 Å and 7 In (4 at 3.16, 1 at 3.26 and 2 at 3.74 Å)", "In2": "2 Ga at 2.88 Å, 6 In (4 at 3.12 and 2 at 3.74 Å) and 1 Mg at 3.26 Å", "In3": "1 Ga at 3.04 Å, 7 In at 3.12 to 3.69 Å and 2 Mg at 3.34 Å", "Ga": "8 In (2 at 2.88, 2 at 3.04 and 4 at 3.08 Å) and 1 Ga at 2.92 Å"}, "lowest_mixture_of_other_formulas": [{"formula": "In", "space_group": "Cmce", "share_of_atoms": 0.697, "formation_energy_eV_per_atom": -0.019, "lies_below_the_elements_reference": true, "structure_is_by_analogy": true}, {"formula": "Mg2Ga5", "space_group": "I4/mmm", "share_of_atoms": 0.212, "formation_energy_eV_per_atom": -0.137, "structure_is_from": "the Materials Project"}, {"formula": "MgInGa", "space_group": "F-43m", "share_of_atoms": 0.091, "formation_energy_eV_per_atom": -0.144, "structure_is_from": "Alexandria"}], "energy_above_that_mixture_meV_per_atom": 89}, "structure": {"cell": {"a": 9.538, "b": 13.24, "c": 4.323}, "sites": [["Mg", "2a", 0, 0, 0], ["In", "4g", 0.3292, 0, 0], ["In", "4i", 0, 0.2461, 0], ["In", "8q", 0.1841, 0.1392, 0.5], ["Ga", "4j", 0, 0.3897, 0.5]], "relaxed_in": "r²SCAN", "before_relaxation": {"source": "a calculated one from the Alexandria database", "space_group": "Cmmm", "cell": {"a": 9.537, "b": 13.399, "c": 4.433}, "sites": [["Mg", "2a", 0, 0, 0], ["In", "4g", 0.3262, 0, 0], ["In", "4i", 0, 0.2503, 0], ["In", "8q", 0.1817, 0.1392, 0.5], ["Ga", "4j", 0, 0.392, 0.5]]}}, "notes_on_the_results": {"notes": ["No moments survive from a start with parallel spins.", "No value is given for the states at the Fermi level or the Sommerfeld coefficient, since the k-mesh may be too coarse for them."]}, "run_times": {"relaxation_and_ground_state": ["The learned potential PET-MAD, first guess at the structure, which DFT may not use (11 atoms): 21 s on 4 vCPUs (AMD EPYC).", "r²SCAN single point, 4 runs (11 atoms): from 11 s (120 k-points, light settings) to 21 s (336 k-points) on 4 vCPUs (AMD EPYC), summing to 65 s.", "r²SCAN relaxation, 2 runs (11 atoms): 12 s (144 k-points, 5 steps) and 26 s (336 k-points, 11 steps) on 16 vCPUs (AMD EPYC).", "r²SCAN single point with band energies (11 atoms, 168 k-points, bands at 139 k-points): 14 s on 16 vCPUs (AMD EPYC).", "Together these used 20 vCPU-minutes."]}}